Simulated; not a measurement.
{"formula": "TaWPd6", "space_group": "Pmm2", "property": "relaxed structure and formation energy", "method": {"name": "r²SCAN", "program": "dft", "known_error": "On alloys and other crystals with few anions or none in our tests, it missed measured formation enthalpies by 0.05 eV per atom and volumes by 1.5% on average. Its competing phases and elements may have used any of our builds. Put on one zero, their energies agreed within 0.13 meV per atom in nine of ten, but about one magnetic run in fifty ended in another state."}, "notes": ["A learned potential took the relaxation's first steps, and DFT finished it. No distortion of lower symmetry was looked for, except any that an order of spins or orbitals brings, so the crystal may be unstable against one.", "The values with spin–orbit coupling rest on a further run, with no atom moved. All the others leave it out.", "The hull is built from a list of measured and predicted phases of these elements, in the same method. Most of those were relaxed by a learned potential and then loosely by DFT, which in a few left the potential's cell as it was.", "In our tests the cohesive energies of 22 transition metals missed by 0.4 eV per atom on average, and a compound carries its elements' errors in proportion.", "The states at the Fermi level are averaged over about 0.1 eV.", "A label such as Pd1 counts that element's sites, in the structure's order.", "The formation energy is relative to bcc Ta, bcc W and fcc Pd (ferromagnetic in r²SCAN, unlike the real metal; the moments lower that metal by about 10 meV per Pd atom).", "Our list of phases has no other structure of this formula, so none was compared."], "structure": {"cell": {"a": 4.56, "b": 5.446, "c": 4.833}, "sites": [["Ta", "1a", 0, 0, 0], ["W", "1d", 0.5, 0.5, 0.3148], ["Pd", "1b", 0, 0.5, 0.0087], ["Pd", "1c", 0.5, 0, 0.3145], ["Pd", "2g", 0, 0.2524, 0.495], ["Pd", "2h", 0.5, 0.2525, 0.8203]], "relaxed_in": "r²SCAN", "before_relaxation": {"source": "a calculated one from the Open Quantum Materials Database", "space_group": "Pmm2", "cell": {"a": 4.58, "b": 5.484, "c": 4.858}, "sites": [["Ta", "1a", 0, 0, 0], ["W", "1d", 0.5, 0.5, 0.3169], ["Pd", "1b", 0, 0.5, 0.0081], ["Pd", "1c", 0.5, 0, 0.3171], ["Pd", "2g", 0, 0.2524, 0.4951], ["Pd", "2h", 0.5, 0.2523, 0.822]]}}, "values": {"formation_energy_eV_per_atom": -0.248, "energy_above_hull_meV_per_atom": 75, "cohesive_energy_eV_per_atom": 5.31, "band_gap_eV": 0.0, "states_at_fermi_level_per_eV_per_atom": 0.54, "unenhanced_sommerfeld_coefficient_mJ_per_K2_per_mol_of_atoms": 1.27, "density_g_per_cm3": 13.88, "volume_Å3_per_atom": 15.0, "magnetic_order": "none", "formation_energy_with_spin_orbit_eV_per_atom": -0.245, "band_gap_with_spin_orbit_eV": 0.0, "states_at_fermi_level_with_spin_orbit_per_eV_per_atom": 0.52, "dimensions_of_bonding": 3, "is_polar": true, "nearest_neighbours_Å": {"Pd–Pd": 2.7, "Ta–Pd": 2.72, "W–Pd": 2.72}, "neighbours": {"Ta": "12 Pd at 2.72 to 2.80 Å [anticuboctahedron]", "W": "12 Pd (4 at 2.72, 2 at 2.74 and 6 at 2.79 Å) [anticuboctahedron]", "Pd1": "8 Pd (2 at 2.71, 4 at 2.80 and 2 at 2.83 Å), 2 W at 2.72 Å and 2 Ta at 2.72 Å [anticuboctahedron]", "Pd2": "2 W at 2.72 Å, 2 Ta at 2.74 Å and 8 Pd (2 at 2.76 and 6 at 2.80 Å) [anticuboctahedron]", "Pd3": "8 Pd at 2.70 to 2.83 Å, 2 Ta at 2.76 and 2.80 Å and 2 W at 2.79 Å [anticuboctahedron]", "Pd4": "8 Pd at 2.70 to 2.80 Å, 2 W at 2.74 and 2.79 Å and 2 Ta at 2.80 Å [anticuboctahedron]"}, "shortest_distances_of_other_pairs_Å": {"Ta–W": 3.86}, "lowest_mixture_of_other_formulas": [{"formula": "TaPd5", "space_group": "Cmmm", "share_of_atoms": 0.5, "formation_energy_eV_per_atom": -0.4, "structure_is_from": "Alexandria"}, {"formula": "TaPd8", "space_group": "I4/mmm", "share_of_atoms": 0.375, "formation_energy_eV_per_atom": -0.328, "structure_is_from": "OQMD"}, {"formula": "W", "share_of_atoms": 0.125}], "energy_above_that_mixture_meV_per_atom": 75}, "notes_on_the_results": {"notes": ["No lower state came from starting with parallel or opposed spins."]}, "run_times": {"relaxation_and_ground_state": ["The learned potential PET-MAD, first guess at the structure, which DFT may not use (8 atoms): 14 s on 4 vCPUs (AMD EPYC).", "r²SCAN single point, 6 runs (8 atoms): from 14 s (256 k-points, light settings) to 36 s (700 k-points) on 4 vCPUs (AMD EPYC), summing to 2.5 min.", "r²SCAN single point, 5 runs (16 atoms, 128 k-points, spin-polarised, light settings): 14 to 21 s each on 16 vCPUs (AMD EPYC), summing to 87 s.", "r²SCAN relaxation (8 atoms, 300 k-points, 5 steps): 16 s on 16 vCPUs (AMD EPYC).", "r²SCAN single point with band energies (8 atoms, 360 k-points, bands at 308 k-points): 18 s on 16 vCPUs (AMD EPYC).", "r²SCAN single point with density of states (8 atoms, 192 k-points, 1,536-point k-mesh for the density of states): 17 s on 16 vCPUs (AMD EPYC).", "r²SCAN+SOC single point with density of states (8 atoms, 192 k-points, 1,536-point k-mesh for the density of states): 38 s on 16 vCPUs (AMD EPYC).", "Together these used 58 vCPU-minutes."]}}